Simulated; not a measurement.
{"material": "amorphous Ga₄₀Sn₃₆Zn₂₄ oxide", "nominal_atomic_percent": {"Ga": 15.62, "O": 60.94, "Sn": 14.06, "Zn": 9.38}, "how_its_cells_were_made": "The learned potential PET-MAD-S 1.6 cooled 6 melts of about 100 atoms (starting temperature 3300 to 3700 K) at 72 to 82 K/ps, with its pressure corrected to DFT's, to 45% of their starting temperature, and then to 300 K in a few ps. VASP, in r²SCAN+rVV10 without spin, then relaxed each glass's atoms and volume at 0 K. Springs kept the hot anions from pairing. So fast a quench leaves more disorder than a real glass has, and the composition may really crystallise or unmix.", "cell": "Number 4 of 6. One cell's values scatter about the glass's.", "atoms_in_the_cell": {"Ga": 14, "O": 58, "Sn": 14, "Zn": 9}, "structure": {"method": "A learned potential's quench, last relaxed in r²SCAN+rVV10 by our DFT code.", "cubic_cell_side_angstrom": 10.583, "positions_angstrom": {"Ga": [[5.04, 1.02, 10.36], [4.41, 6.72, 4.57], [10.54, 9.77, 7.09], [0.32, 10.41, 0.27], [7.81, 9.43, 8.36], [0.72, 7.56, 0.15], [7.65, 6.75, 5.7], [4.95, 1.53, 4.73], [4.24, 4.66, 0.47], [0.93, 4.55, 0.87], [3.95, 2.83, 7.84], [8.94, 4.86, 9.68], [0.41, 6.42, 8.07], [1.76, 7.07, 2.87]], "O": [[6.24, 0.15, 4.66], [7.27, 8.78, 9.95], [9.68, 9.97, 5.44], [8.28, 6.3, 1.73], [3.94, 5.09, 5.32], [6.3, 10.29, 7.61], [1.27, 6.04, 4.39], [10.54, 2.15, 6.93], [2.09, 8.13, 1.3], [7.35, 8.07, 6.96], [4.72, 2.73, 0.51], [3.85, 1.59, 6.14], [5.19, 6.62, 7.7], [7.84, 2.14, 6.21], [6.07, 8.03, 1.82], [4.29, 6.66, 0.02], [9.55, 1.12, 0.09], [0.01, 5.04, 6.8], [6.68, 1.39, 9.61], [4.22, 9.66, 2.75], [3.64, 6.93, 2.93], [2.22, 6.36, 7.19], [3.98, 10.04, 0.05], [8.16, 9.4, 2.61], [1.59, 0.5, 4.43], [1.14, 9.16, 9.62], [9.65, 6.52, 9.39], [7.53, 5.12, 6.67], [5.63, 3.36, 7.27], [6.27, 6.2, 4.5], [1.62, 3.24, 4.73], [9.29, 10.51, 8.22], [3.96, 1.28, 8.81], [1.32, 1.16, 9.71], [9.12, 4.19, 4.39], [9.01, 7.03, 4.62], [8.72, 3.36, 8.44], [0.44, 6.16, 1.68], [0.69, 8.4, 3.67], [9.99, 8.74, 0.76], [1.65, 10.57, 7.19], [6.19, 0.8, 1.63], [6.12, 2.88, 4.19], [9.15, 1.1, 3.57], [0.02, 7.96, 7.12], [10.48, 3.88, 10.11], [0.45, 3.3, 2.19], [4.6, 8.37, 5.3], [1.61, 6.29, 9.66], [7.15, 5.11, 9.96], [1.0, 0.2, 1.94], [2.66, 4.34, 1.35], [4.21, 4.58, 9.11], [3.93, 1.93, 3.15], [3.69, 8.65, 8.25], [7.76, 3.04, 1.69], [2.3, 3.35, 7.3], [5.34, 4.76, 1.98]], "Sn": [[5.74, 2.81, 2.22], [3.42, 6.61, 8.76], [10.25, 2.05, 9.0], [9.13, 3.67, 6.4], [6.22, 9.81, 2.91], [1.97, 4.85, 5.87], [8.12, 8.14, 1.0], [1.79, 1.67, 6.02], [9.29, 2.91, 2.91], [2.67, 10.3, 8.97], [10.53, 10.2, 3.59], [6.18, 5.0, 8.3], [5.35, 8.64, 7.05], [4.06, 8.25, 1.27]], "Zn": [[6.55, 6.1, 2.51], [2.75, 0.31, 2.8], [8.13, 0.55, 5.25], [5.82, 4.35, 5.37], [9.64, 6.0, 3.17], [7.79, 1.32, 0.56], [6.88, 1.69, 7.78], [2.36, 3.22, 2.95], [0.17, 7.48, 5.3]]}}, "density": {"method": "The volume that VASP's r²SCAN+rVV10 gave after the learned potential's quench.", "known_error": "It was 4% from the measured density (root mean square) in 45 oxide glasses and dense films.", "g_per_cm3": 5.82}, "thermal_conductivity": {"method": "Calculated by the harmonic theory of Allen and Feldman, in r²SCAN+rVV10 without spin, by our plane-wave PAW DFT code. That relaxed the cell's atoms again at its volume, to 0.003 eV/Å, and found its force constants by perturbation theory, at 500 eV and Γ. They were interpolated to 4×4×4 wavevectors, with the long-ranged forces of the Born charges. A mode's diffusivity sums its couplings to the others by the heat flux, and we gave that sum's delta function a Gaussian's standard deviation of 1.1 meV, which is four spacings of the lower half of the modes. The modes have Bose–Einstein statistics, and the structure is frozen at every temperature. Anharmonicity, the long free paths of sound waves, any electrons' heat and a film's interfaces are left out.", "known_error": "It usually reads low, and it failed its check on films. For about 55 bulk oxide glasses at room temperature, it gave a median 0.8 of the measured value, and 0.65 to 1.1 for eight in ten. About a quarter of those were measured as diffusivities, which we multiplied by our own heat capacities. For 19 oxide and nitride films the median was 0.8 too, but that range was 0.5 to 1.6, and it predicted the changes between one laboratory's films no better than assuming none. In–Zn and In–Ga–Zn oxides read 0.45 to 0.75, and no oxide of Hf or Zr could be checked. Other temperatures are nearly unchecked, and the cold values can be much lower still, as Si₃N₄'s was at 100 K.", "at_300_k_w_per_m_k": 0.782, "along_x_y_and_z_at_300_k_w_per_m_k": [0.793, 0.783, 0.769], "by_temperature_w_per_m_k": {"100 K": 0.436, "150 K": 0.574, "200 K": 0.669, "250 K": 0.735, "300 K": 0.782, "400 K": 0.84, "500 K": 0.872, "600 K": 0.891}}, "dielectric_response": {"method": "Perturbation theory in r²SCAN+rVV10 by our DFT code, on a shifted 2×2×2 mesh, with the ions' part from the harmonic modes at Γ. One soft mode can dominate that part in a cell.", "known_error": "These weren't themselves checked against measurements. In 356 oxide cells both constants were a median 2% above those of a method in VASP, whose static constant erred by about 25% against measured oxides. That one was 1.6 to 1.8 times too high for five of nine films with much La or Zr, and only 0.4 to 0.6 of the four highest measured constants, those of Nb₂O₅, SrTa₂O₆, LaLuO₃ and a bismuth borate.", "electronic_dielectric_constant": 3.95, "static_dielectric_constant": 13.0, "mean_born_charges_e": {"Ga": 2.99, "O": -2.01, "Sn": 3.95, "Zn": 2.17}}, "run_times": ["r²SCAN+rVV10 relaxation, perturbation theory with a field and Allen–Feldman sums in our DFT code (95 atoms): 512 s on 16 vCPUs (AMD EPYC)."]}